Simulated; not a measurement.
{"formula": "Ca2Rh3PtSi4", "space_group": "P-4m2", "property": "orbital make-up of the electronic states", "method": {"name": "r²SCAN, with Löwdin's projections of the states", "program": "our DFT code", "known_error": "In our tests on 61 crystals, our DFT code and VASP agreed within 0.05 eV on a centre and 1 point on a share nine times in ten, but another choice of orbitals often changes a share by 10 to 60% of itself, and typically moves a centre by 0.1 eV, or by 0.3 for an early metal's d and 0.7 for a metal's p."}, "notes": ["Our DFT code projects the states on free atoms' orbitals, made orthogonal by Löwdin's method, and our own script averages over energy, so counts and shares are approximate.", "A shell's centre is the mean energy of the middle 80% of its filled states, over all its element's atoms, and its marks are the means around their 10% and 90% points. Its count includes its share of the bonds, so a formally empty shell has one too.", "Energies are from the Fermi level, and states are counted down to −12 eV, or −17 for Si 3p. A shell may have gaps between its marks, so its centre is a mean and needn't be a level. Weight in a distant band can pull a mark far out, and the centre too.", "Densities of states are of both spins, and are converged to about 5%, except beside narrow peaks and in dips. Those at the Fermi level are averaged over about 0.1 eV, so beside a steep edge they take in its tail.", "The rest of the states lies in shells that aren't named, such as most elements' outer s, or in no orbital, as between the atoms. Most metals' empty p shells aren't projected on, so their neighbours' counts and shares take in part of that weight.", "The empty d shell of Ca is projected on for the shares, and not for the counts.", "The d shell of Ca is wide enough to take in part of the neighbours' states, so its weight at the Fermi level can be too high.", "These states are calculated without spin–orbit coupling, which would split Pt 5d."], "structure": {"cell": {"a": 4.076, "c": 10.065}, "sites": [["Ca", "2g", 0, 0.5, 0.2557], ["Rh", "1a", 0, 0, 0], ["Rh", "2g", 0, 0.5, 0.6273], ["Pt", "1b", 0.5, 0.5, 0], ["Si", "1c", 0.5, 0.5, 0.5], ["Si", "1d", 0, 0, 0.5], ["Si", "2g", 0, 0.5, 0.8672]], "relaxed_in": "r²SCAN", "starting_structure": "a calculated one from the Alexandria database"}, "values": {"filled_shells": {"Rh 4d": {"electrons_per_atom": 8.5, "centre_eV": -3.25, "lower_mark_eV": -5.6, "upper_mark_eV": -1.5}, "Pt 5d": {"electrons_per_atom": 9.0, "centre_eV": -4.64, "lower_mark_eV": -6.6, "upper_mark_eV": -2.5}, "Si 3p": {"electrons_per_atom": 2.9, "centre_eV": -3.88, "lower_mark_eV": -6.7, "upper_mark_eV": -0.7}}, "states_at_the_fermi_level_per_eV_per_atom": 0.56, "mean_states_per_eV_per_atom_in_ranges_from_the_fermi_level": {"−1.5 to 0 eV": 0.42, "−0.3 to 0 eV": 0.49, "0 to 0.3 eV": 0.49, "0 to 1.5 eV": 0.44}, "shares_at_the_fermi_level_percent": {"Si 3p": 37, "Rh 4d": 30, "Ca 3d": 16, "Pt 5d": 4, "the rest": 12}, "states_at_the_fermi_level_per_eV_per_atom_of_its_element": {"Ca 3d": 0.45, "Rh 4d": 0.56, "Pt 5d": 0.24, "Si 3p": 0.52}}, "ground_state": {"method": "r²SCAN", "program": "our DFT code", "energy_above_hull_meV_per_atom": 89, "magnetic_order": "none"}, "notes_on_the_results": {"notes": ["Within 1.5 eV of the Fermi level the density of states, per eV and atom and averaged over about 0.1 eV, is highest (0.56) at +0.40 eV. Within 1.5 eV of the Fermi level it is lowest (0.29) at the upper end of that range."]}, "run_times": {"this_property": ["Our DFT code, r²SCAN single point with density of states, 2 runs (10 atoms, 324 k-points, 1,792-point k-mesh for the density of states): 17 to 27 s each on 16 vCPUs (AMD EPYC).", "Of these, the runs added for the analysis of the shells (methods run: r²SCAN) used 4.5 vCPU-minutes.", "Of these, the runs added for the analysis of the Fermi level (methods run: r²SCAN) used 7.2 vCPU-minutes.", "A calculation may also rest on runs that weren't added for it."]}}